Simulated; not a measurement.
{"formula": "NbC", "space_group": "Fm-3m", "property": "dilute substitutional solute", "of": {"solute": "Ca", "on_the_site_of": "Nb"}, "method": {"name": "r²SCAN supercell, relaxed in a fixed cell and corrected for its strain", "program": "dft", "known_error": "In pure non-magnetic metals, plain r²SCAN missed 22 measured heats of solution by 0.13 eV on average and up to 0.5, 32 changes of volume by 0.6 Å³ and up to 3.8, with transition metals' the worst, and 18 bindings with a vacancy by 0.07 eV and up to 0.2, and all three heats at saturation were 0.3 to 0.7 eV too high; no compound was checked."}, "notes": ["One atom of Ca took the place of one of Nb in a supercell of 54 atoms that repeats every 9.5 Å, and the atoms were relaxed in the fixed cell."], "structure": {"cell": {"a": 4.482}, "sites": [["Nb", "4a", 0, 0, 0], ["C", "4b", 0.5, 0.5, 0.5]], "relaxed_in": "r²SCAN", "starting_structure": "a measured one from the Crystallography Open Database"}, "values": {"replaces": "Nb", "heat_of_solution_from_its_element_eV": 0.6, "chemical_potential_of_the_replaced_atom_for_that_heat_from_its_element_eV": -1.29, "heat_of_solution_at_saturation_eV": 1.3, "change_of_volume_Å3_per_solute_atom": 4.9, "strongest_binding_with_a_neighbouring_vacancy_that_is_not_rare_at_that_chemical_potential_eV": 0.26, "that_vacancy_is_of": "C"}, "ground_state": {"method": "r²SCAN", "program": "dft", "energy_above_hull_meV_per_atom": 7, "magnetic_order": "none"}, "notes_on_the_results": {"notes": ["Its heat of solution on Nb is 0.60 eV, counted from fcc Ca (space group Fm-3m). That is for the growth of the host that favours the solute most, with a chemical potential, counted from the element at 0 K, of −1.29 eV for Nb, in equilibrium with elemental C and solid Nb₆C₅ (structure by analogy). At saturation the heat on Nb is 1.30 eV, with chemical potentials, counted from the elements at 0 K, of −0.70 eV for Ca and −1.29 eV for Nb, in equilibrium with elemental C, solid Nb₆C₅ (structure by analogy) and solid Ca₂C₃ from our own calculations. That heat depends on how stable solid Nb₆C₅ and solid Ca₂C₃ really are, for which only a predicted structure was used. The higher the heat at saturation, the less dissolves there. The other elements' sites weren't calculated, and may be cheaper.", "Relaxing moves the nearest atoms: 6 C by 0.09 Å outwards. The Ca stays on the site, and as nearest neighbours has 6 C at 2.33 Å. By the cell's stress and the host's bulk modulus, each atom of Ca would swell the crystal by 4.9 Å³, or 44% of a mean atom's volume. For the fixed cell's strain, 0.03 eV has been taken off its energy there. The solute is set against the supercell relaxed without it, which lies 0.02 eV above the undistorted crystal. This state has no moments, and no run started with one on the solute.", "Its binding energy with a vacancy of C at 2.24 Å is 0.26 eV, so they attract. There the Ca, which is on Nb, moves 0.11 Å towards the empty site. With other neighbours it is −0.64 eV for Nb at 3.17 Å. Each is counted from the solute and the vacancy in cells of their own, with every cell corrected for its strain. A lone vacancy takes 0.23 eV on C and 2.91 eV on Nb, in the growth for which the heat of solution is given. A kind that takes over 0.3 eV more than the cheapest is rare, and its binding doesn't count.", "No site between the atoms was calculated. Each cell was relaxed again after the Ca, or a lone vacancy's neighbour, had been pushed 0.3 Å off its place, so that no symmetry could hold it. That gained no more than 0.02 eV. A lower form may still have been missed. Zero-point motion and the entropy of vibrations are left out."]}, "run_times": {"this_property": ["Choice of a supercell: 3 s on 16 vCPUs (Intel Xeon).", "r²SCAN single point (2 atoms, 18×18×18 k-mesh): 5 s on 4 vCPUs (AMD EPYC).", "r²SCAN single point, 2 runs (2 atoms, 18×18×18 k-mesh): 5 s each on 4 vCPUs (AMD EPYC).", "r²SCAN single point, 13 runs: from 10 s (54 atoms, 3×3×3 k-mesh, spin-polarised) to 69 s (54 atoms, 6×6×6 k-mesh) on 16 vCPUs (AMD EPYC), summing to 6.3 min.", "r²SCAN relaxation in a fixed cell, 15 runs (3×3×3 k-mesh): from 9 s (54 atoms, 4 steps) to 49 s (54 atoms, 6 steps) on 16 vCPUs (AMD EPYC), summing to 5.8 min.", "Together these used 3.2 vCPU-hours.", "Its runs, timed or not, include those on the perfect crystal, but not any shared ones behind its elements' energies and its competing phases."]}}